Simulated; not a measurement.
{"title": "Br₂ splitting its Br–Br bond, from starts over InBr₂ and As, on bare In₀.₅Ga₀.₅As(110) (after 2 Br₂)", "sort": "a cation's further halogenation", "process": "chemical etching, by neutral molecules or atoms in a vacuum, with no ions, light or solvent", "equation": "*InBr₂ + Br₂(g) → *InBr₂–Br + Br (on 1 As)", "notation": "A star marks an atom that is bound to the rest of the solid, a dot a dangling bond, and (g) one molecule or atom in the gas. A cation is written with every halogen that touches it, shared ones included, and without its other anions, so that isn't its valence.", "surface": "bare In₀.₅Ga₀.₅As(110). The surface had already been through *In + *As + Br₂(g) → *In–Br + *As–Br. Then came *InBr + *As + Br₂(g) → *InBr–Br + *As–Br. Each earlier step gave the lowest such product that a search found, whatever its barrier.", "molecules": ["Br₂, bromine"], "series": [{"series": "A molecule parts over two of the surface's atoms (the etchant: Br₂; the proton's relay: none; the earlier steps: 2 × Br₂ on one cation; the atoms to which its halves are drawn: a cation and As)", "what_changes": "the surface and its site", "here": "bare In₀.₅Ga₀.₅As(110); In and As"}, {"series": "A molecule parts over two of the surface's atoms (the etchant: Br₂; the proton's relay: none; the surface: bare In₀.₅Ga₀.₅As(110); the atoms to which its halves are drawn: In and As; the earlier steps' gas: Br₂)", "what_changes": "the number of earlier steps on that atom", "here": "2"}, {"series": "A molecule parts over two of the surface's atoms (the etchant: X₂; the proton's relay: none; the surface: bare In₀.₅Ga₀.₅As(110); the earlier steps: 2 × X₂ on one In; the atoms to which its halves are drawn: In and As)", "what_changes": "the halogen X", "here": "Br"}], "method": {"slab": "The slab was cut from the bulk crystal, with 5 atomic layers and a bare, relaxed back. The lowest 2 are held. For this record DFT relaxed all but the 24 held atoms of the slab's 64 (Ga₁₅In₁₅As₃₀Br₄), in a periodic cell of 10.16 by 14.35 Å at 90° (1.46 nm²) that is 27.5 Å high. The cell's sides and the held atoms' places were set beforehand, with our DFT code, another plane-wave PAW code.", "dft": "Plane-wave PAW DFT in VASP 6.6.1, with a cutoff of 500 eV, a 2×2 mesh of k-points shifted from Γ by 0.5 and 0.5 of a step, Gaussian smearing of 0.01 eV and a dipole correction. Each gas is one molecule in a box, at the same cutoff. The PAW datasets are VASP's As_GW, As_d, Br_GW, Ga_d and In_d, whose projectors are applied in real space on slabs. Of an element's two, the one with the d shell as valence is for its atoms in the bonds that the search named, those that leave, those bound to N, O or F before the step, and a gas's. Structures were converged on r²SCAN+rVV10's own forces, to 0.045 eV/Å unless a doubt says otherwise, by our optimiser, in which a learned potential only chooses the next point. Each energy is then a single point from a fresh start, with its total moment held at a whole number. Where a closed shell on a slab had orbitals that polarise easily, or a narrow gap, a start with opposed moments was tried too, and a triplet if that won, if the gap was narrow or, in r²SCAN+rVV10, if one atom had filled and empty levels close together. A molecule with a small gap was tried at other total moments. Other methods began from r²SCAN+rVV10's moments, and on a slab kept an open shell's total. The lowest state is given, and that search can miss a lower one. The values in HSE06-D3(BJ), rev-vdW-DF2 and RPBE are such single points on r²SCAN+rVV10's structures, and not those methods' own minima or saddles. RPBE has no dispersion term, so can put a state that dispersion binds, as it does a large adsorbed molecule, far too high. Short launches in RPBE start each run, seed its spins, and print the charges of r²SCAN+rVV10's orbitals, which they then hold still. Their energies and forces, of which VASP can warn, aren't used. HSE06's exact exchange is on VASP's coarser grid (PRECFOCK = Fast), which by an estimate puts about 1% of such cases off by 0.02 to 0.05 eV, or over 10% of a small value.", "search": "Paths were searched with the potential PET-MAD (PET-MAD-S 1.6, learned from r²SCAN without spin), with D3(BJ) added. From 2 choices of reacting atoms it relaxed 112 poses with the bonds half made, tried to climb from 17 of them to saddles, and drove the bonds from 26 other starts, and found 10 paths, repeats included. 4 of the lowest paths were then tried in DFT. The record gives one that runs downhill from the gas if there is one, and otherwise the lowest, preferring those without side reactions. Each saddle has a negative curvature in DFT, and was followed down on both sides. A lower path, or another reaction altogether, may exist. Any barrier between the gas and the path's start wasn't searched for in DFT. Beside those counts, a second search from 38 new starts, with another learned potential, offered DFT one further path.", "zero_point_terms": "They are harmonic, from the vibrations of 11 atoms at and around the reacting bonds, with all the others held. DFT's are from central differences of 0.03 Å, which soften the turning of an X–H, so that a free H₂'s or HF's reads up to about 200i cm⁻¹. "}, "known_errors": ["This sort of step hasn't been checked against measurements. Where 17 saddles from the same search were set against experiments, mostly for small molecules on silicon and metals, r²SCAN+rVV10's energy from the gas was off by 0.38 eV on average (70% of their mean size), and too low in 16. These checks, and any counts of repeated searches, are from calculations in our DFT code, another code. The quickest 26 of 28 steps that were searched afresh in both codes had the same sort of outcome, though in one a search found only a part of the path. Their r²SCAN+rVV10 barriers and other energies differed by a mean 0.018 eV (under 2%), and by at most 0.05 eV but for two reaction energies (0.13 and 0.28 eV), whose searches probably found different products. The other 2 weren't compared.", "In a random 44 steps with a whole barrier, a harder search from another seed moved that by a mean 0.04 eV (3%), and lowered no highest saddle by over 0.05 eV, but in two it found only a barrier 0.3 or 0.5 eV (5 or 48%) higher. Of eight with a partial or stray path, it lowered one by 1.05 eV (75% of those barriers' mean). Of 11 with no barrier, it gave a saddle in one. ", "Energies are electronic ones, extrapolated to no smearing, with no zero-point, thermal or entropy terms and no spin–orbit coupling. They hold for this slab and coverage, and the slab's size wasn't varied for this case.", "A surface that earlier steps prepared may not be in its lowest form. "], "doubts": ["In this step both of the molecule's halves form new bonds. A step in which one atom is taken and the rest escapes as a radical wasn't searched, and may be easier.", "The alloy is modelled as ordered, with alternate cube planes of In and Ga, so that the two alternate along the face's chains.", "Some of these results are doubtful; see the notes after them."], "reacting_bonds": {"mechanism_searched": "The molecule's Br goes to In. Its other Br is drawn towards As, but may end elsewhere.", "site_and_mechanism": "over two atoms that aren't bonded", "bonds_to_form": ["In52–Br65"], "bonds_to_break": ["Br65–Br66"], "pairs_that_the_search_drew_together": ["As51–Br66"]}, "outcome": "One saddle was found on the path.", "values": [{"quantity": "barrier", "definition": "The energy of the saddle less that of the adsorbed complex. The path itself starts 0.26 eV above the latter, and no barrier between those two was calculated.", "eV": {"r²SCAN+rVV10": 0.68, "HSE06-D3(BJ)": 0.77, "rev-vdW-DF2": 0.6, "RPBE": 0.79}, "agreement": "The slab's 3 methods with dispersion span 0.17 eV, or 25% of r²SCAN+rVV10's value.", "zero_point_term_to_add_eV": {"r²SCAN+rVV10": 0.0}}, {"quantity": "saddle's energy from the gas", "definition": "The energy of the saddle less that of the reactants apart. It's negative where the saddle lies below the gas's level.", "eV": {"r²SCAN+rVV10": -0.15, "HSE06-D3(BJ)": -0.07, "rev-vdW-DF2": -0.25, "RPBE": 0.54}, "agreement": "The slab's 3 methods with dispersion agree on the sign, and span 0.18 eV, or 120% of r²SCAN+rVV10's value. RPBE, without dispersion, has the opposite sign to r²SCAN+rVV10.", "zero_point_term_to_add_eV": {"r²SCAN+rVV10": 0.01}}, {"quantity": "reverse barrier", "definition": "The energy of the saddle less that of the path's end.", "eV": {"r²SCAN+rVV10": 1.67, "HSE06-D3(BJ)": 1.76, "rev-vdW-DF2": 1.45, "RPBE": 1.65}, "agreement": "The slab's 3 methods with dispersion span 0.31 eV, or 19% of r²SCAN+rVV10's value.", "zero_point_term_to_add_eV": {"r²SCAN+rVV10": -0.01}}, {"quantity": "adsorption energy", "definition": "The energy of the adsorbed complex less that of the reactants apart. It's negative where the gas binds, before it reacts. Only places near the reacting sites were searched.", "eV": {"r²SCAN+rVV10": -0.83, "HSE06-D3(BJ)": -0.84, "rev-vdW-DF2": -0.85, "RPBE": -0.25}, "agreement": "The slab's 3 methods with dispersion agree on the sign, and span 0.02 eV, or 2% of r²SCAN+rVV10's value. RPBE, without dispersion, has the same sign as r²SCAN+rVV10.", "zero_point_term_to_add_eV": {"r²SCAN+rVV10": 0.01}}, {"quantity": "reaction energy", "definition": "The energy of the path's end less that of the reactants apart. It's negative where the step releases energy. The product is the minimum in which this path ends, and may not be the lowest.", "eV": {"r²SCAN+rVV10": -1.81, "HSE06-D3(BJ)": -1.83, "rev-vdW-DF2": -1.7, "RPBE": -1.12}, "agreement": "The slab's 3 methods with dispersion agree on the sign, and span 0.13 eV, or 7% of r²SCAN+rVV10's value. RPBE, without dispersion, has the same sign as r²SCAN+rVV10.", "zero_point_term_to_add_eV": {"r²SCAN+rVV10": 0.02}}], "rate_constants": {"about": "log₁₀ of rates in s⁻¹ over one saddle at one site, by harmonic transition-state theory. Each takes its method's energies, and r²SCAN+rVV10's quantum vibrations of the atoms that the zero-point terms cover, with those under 50 cm⁻¹ raised to that. The spread is that of the methods with dispersion. It isn't the whole error, since tunnelling, other paths, anharmonic motion and the other atoms' entropy are left out. None is given where a barrier is too low for the theory, or from a molecule that the method binds by under 3kT. They haven't been checked against measurements, and aren't rates of growth or etching.", "tables": [{"of": "From the gas over the saddle. It's for a free site and an ideal gas at 1 Torr, and holds while adsorbed molecules mostly desorb again. None is given where they would mostly fill the site.", "rates": [{"celsius": 250, "log10_per_second": {"r²SCAN+rVV10": 2.6, "HSE06-D3(BJ)": 1.8, "rev-vdW-DF2": 3.6, "RPBE": -4.0}, "spread_in_decades": 1.8}, {"celsius": 600, "log10_per_second": {"r²SCAN+rVV10": 2.3, "HSE06-D3(BJ)": 1.9, "rev-vdW-DF2": 3.0, "RPBE": -1.6}, "spread_in_decades": 1.1}]}, {"of": "From the adsorbed complex over the saddle. The molecule can desorb instead, so this doesn't rank gases by how readily they react.", "rates": [{"celsius": 25, "log10_per_second": {"r²SCAN+rVV10": 0.3, "HSE06-D3(BJ)": -1.1, "rev-vdW-DF2": 1.8, "RPBE": -1.5}, "spread_in_decades": 2.9}, {"celsius": 250, "log10_per_second": {"r²SCAN+rVV10": 5.3, "HSE06-D3(BJ)": 4.5, "rev-vdW-DF2": 6.1, "RPBE": 4.2}, "spread_in_decades": 1.6}, {"celsius": 600, "log10_per_second": {"r²SCAN+rVV10": 7.9, "HSE06-D3(BJ)": 7.4, "rev-vdW-DF2": 8.4, "RPBE": 7.3}, "spread_in_decades": 1.0}]}, {"of": "Backwards from the path's end over the saddle.", "rates": [{"celsius": 25, "log10_per_second": {"r²SCAN+rVV10": -16.2, "HSE06-D3(BJ)": -17.7, "rev-vdW-DF2": -12.5, "RPBE": -16.0}, "spread_in_decades": 5.2}, {"celsius": 250, "log10_per_second": {"r²SCAN+rVV10": -4.1, "HSE06-D3(BJ)": -4.9, "rev-vdW-DF2": -2.0, "RPBE": -4.0}, "spread_in_decades": 2.9}, {"celsius": 600, "log10_per_second": {"r²SCAN+rVV10": 2.3, "HSE06-D3(BJ)": 1.8, "rev-vdW-DF2": 3.6, "RPBE": 2.4}, "spread_in_decades": 1.8}]}]}, "states": {"about": "All of these are r²SCAN+rVV10's, unless a key names another method. An atom's number is its place in the cell, and a bonded neighbour is any atom within about 1.3 times the sum of the covalent radii, which at a saddle can be a mere contact. Energies count from the surface before the step, with any arriving gas far away. An imaginary wavenumber is from DFT's curvature along a direction that the optimiser's model gave, so its size is roughly a lower limit. A slab's gap and edges are those of the whole thin slab at its k-points, surface states and underside included, so they aren't the material's own. Those points omit Γ, so they can overstate even the slab's gap, and serve only to compare states. Where a molecule has no bound empty level, its LUMO is a state of its box. The dipole is the whole cell's, and is positive where its positive end is on top. Bader's charges are from VASP's smooth valence density, in basins that critic2 found, and in tests lay up to 0.23 e from those of our DFT code (about 6% of Si's, and 10% of H's). ", "in_order": [{"state": "the surface before the step", "is": "a minimum", "bonded_neighbours_Å": {"As51": "Ga57 2.37, Ga43 2.52, In54 2.60", "In52": "Br61 2.48, Br63 2.69, As49 2.66, As60 2.70"}, "bader_charges_e": {"As51": -0.53, "In52": 1.13}, "gap_eV": {"r²SCAN+rVV10": 1.43, "HSE06-D3(BJ)": 1.79}, "band_edges_from_the_vacuum_eV": {"r²SCAN+rVV10": {"highest_filled": -5.9, "lowest_empty": -4.48}, "HSE06-D3(BJ)": {"highest_filled": -6.08, "lowest_empty": -4.29}}, "dipole_e_Å": -0.4}, {"state": "the arriving gas", "is": "a molecule of Br₂", "lengths_Å": {"Br65–Br66": 2.29}, "bonded_neighbours_Å": {"Br65": "Br66 2.29", "Br66": "Br65 2.29"}, "bader_charges_e": {"Br65": 0.0, "Br66": 0.0}, "homo_lumo_gap_eV": {"r²SCAN+rVV10": 2.64, "HSE06-D3(BJ)": 3.7}}, {"state": "the adsorbed complex", "is": "a minimum off the path, the lowest that was found with the gas whole, which may lie at another site", "energy_eV": -0.83, "lengths_Å": {"Br65–Br66": 2.46, "Br65–Ga57": 2.56, "Br65–As51": 2.97}, "bonded_neighbours_Å": {"As51": "Ga57 2.43, Ga43 2.56, In54 2.61", "Ga57": "As48 2.41, As51 2.43, As60 2.55, Br65 2.56", "Br65": "Br66 2.46, Ga57 2.56", "Br66": "Br65 2.46"}, "bader_charges_e": {"As51": -0.49, "Ga57": 0.74, "Br65": -0.12, "Br66": -0.15, "sum over the atoms from the gas": -0.28}, "gap_eV": {"r²SCAN+rVV10": 0.87, "HSE06-D3(BJ)": 1.27}, "dipole_e_Å": -0.54, "other_bonds_since_the_reactants": "Ga57–Br65 formed"}, {"state": "the path's start", "is": "a minimum", "energy_eV": -0.57, "lengths_Å": {"In52–Br65": 3.42, "Br65–Br66": 2.49, "As51–Br66": 4.43}, "other_bonds_since_the_reactants": "Ga55–Br66 and Br61–Br65 formed"}, {"state": "the saddle", "is": "a saddle", "energy_eV": -0.15, "lengths_Å": {"In52–Br65": 2.83, "Br65–Br66": 2.4, "As51–Br66": 3.28}, "angles_deg": {"Br66–Br65–In52": 112}, "bonded_neighbours_Å": {"As51": "Ga57 2.37, Ga43 2.52, In54 2.61", "In52": "Br61 2.66, Br63 2.69, Br65 2.83, As60 2.71, As49 2.76", "Br65": "Br66 2.40, Br61 2.81, In52 2.83", "Br66": "Br65 2.40"}, "bader_charges_e": {"As51": -0.52, "In52": 1.18, "Br65": -0.05, "Br66": -0.15, "sum over the atoms from the gas": -0.2}, "gap_eV": {"r²SCAN+rVV10": 1.15, "HSE06-D3(BJ)": 1.48}, "dipole_e_Å": -0.33, "other_bonds_since_the_reactants": "Br61–Br65 formed"}, {"state": "the path's end", "is": "a minimum", "energy_eV": -1.81, "lengths_Å": {"In52–Br65": 2.48, "Br65–Br66": 5.48, "As51–Br66": 2.35}, "bonded_neighbours_Å": {"As51": "Br66 2.35, Ga57 2.48, Ga43 2.51, In54 2.65", "In52": "Br65 2.48, Br61 2.49, Br63 2.66, As49 2.70", "Br65": "In52 2.48", "Br66": "As51 2.35"}, "bader_charges_e": {"As51": -0.23, "In52": 1.3, "Br65": -0.5, "Br66": -0.31, "sum over the atoms from the gas": -0.81}, "gap_eV": {"r²SCAN+rVV10": 1.52, "HSE06-D3(BJ)": 1.93}, "dipole_e_Å": -0.7, "other_bonds_since_the_reactants": "Ga56–Br62 formed, and In52–As60 parted"}]}, "structures": {"about": "Positions in Å of the reacting groups and the atoms that hold them, with the vacuum along +z. The minima and saddles are r²SCAN+rVV10's. The slab is periodic in its plane, so two bonded atoms may be printed a cell apart.", "the path's start": "Ga43 7.00 13.03 12.63; As49 9.18 17.00 14.49; As51 6.11 12.09 14.78; In52 10.98 15.46 15.62; In54 7.08 9.73 14.21; Ga55 6.62 16.94 14.46; Ga57 3.94 11.65 13.91; As60 12.56 13.62 14.59; Br61 10.60 14.35 17.99; Br63 12.83 17.27 16.36; Br65 8.15 15.10 17.50; Br66 5.98 16.05 16.74", "the saddle": "Ga43 7.00 12.99 12.62; As49 9.29 16.82 14.63; As51 6.11 12.04 14.77; In52 11.30 15.68 16.15; In54 7.07 9.68 14.22; Ga55 6.70 16.85 14.25; Ga57 3.86 11.84 14.05; As60 12.91 14.09 14.65; Br61 12.22 14.94 18.53; Br63 12.67 17.94 16.64; Br65 9.51 14.48 17.96; Br66 7.35 14.12 16.98", "the path's end": "Ga43 7.12 13.12 12.45; As49 9.18 17.13 14.63; As51 6.13 11.81 14.36; In52 10.25 16.31 16.97; In54 7.20 9.39 14.22; Ga55 6.67 16.98 14.27; Ga57 3.69 12.17 14.14; As60 12.80 14.20 14.87; Br61 10.56 13.90 17.51; Br63 12.49 17.73 16.76; Br65 8.87 17.25 18.81; Br66 7.32 12.70 16.18"}, "notes_on_the_results": {"doubts": ["Another proposed path, which might be lower, came to nothing in DFT. A fragment took another site first.", "DFT also followed a path whose top lies 0.14 eV lower. It was passed over for a side reaction or for its product, so there may be an easier way."]}, "run_times": ["search for the lowest product with the learned potential PET-MAD and D3(BJ), 3 runs (62 to 66 atoms): 103 to 195 s each on 16 vCPUs (AMD EPYC, Intel Xeon).", "r²SCAN+rVV10 relaxation in VASP, with the learned potential PET-MAD choosing the steps, 12 runs (60 to 66 atoms): 729 to 5,102 s each on 32 vCPUs (AMD EPYC, Intel Xeon).", "r²SCAN+rVV10 single point in VASP, after a rough start in RPBE, 15 runs (60 to 66 atoms): 1,037 to 11,472 s each on 32 vCPUs (AMD EPYC, Intel Xeon).", "r²SCAN+rVV10 relaxation of a molecule in VASP, with the learned potential PET-MAD choosing the steps (2 atoms): 223 s on 8 vCPUs (AMD EPYC).", "r²SCAN+rVV10 single point of a molecule in VASP, after a rough start in RPBE (2 atoms): 199 s on 8 vCPUs (AMD EPYC).", "relaxations with the learned potential PET-MAD and D3(BJ) (64 atoms): 56 s on 8 vCPUs (Intel Xeon).", "search for the step's paths with the learned potential PET-MAD and D3(BJ) (66 atoms): 2,556 s on 16 vCPUs (Intel Xeon).", "starts for a second search with the learned potential PET-MAD and D3(BJ) (66 atoms): 118 s on 8 vCPUs (Intel Xeon).", "searches for saddles and their ends with a learned potential, and not DFT (66 atoms): 133 s on one shared H100.", "single points on a second search's paths with the learned potential PET-MAD and D3(BJ) (66 atoms): 41 s on 4 vCPUs (AMD EPYC).", "r²SCAN+rVV10 search for saddles and their ends in VASP, with the learned potential PET-MAD choosing the steps (66 atoms): 63,217 s on 32 vCPUs (AMD EPYC).", "rev-vdW-DF2 single point of a molecule in VASP, after a rough start in RPBE (2 atoms): 129 s on 8 vCPUs (Intel Xeon).", "RPBE single point of a molecule in VASP, after a rough start in RPBE (2 atoms): 41 s on 8 vCPUs (AMD EPYC).", "HSE06-D3(BJ) single point of a molecule in VASP, after a rough start in RPBE (2 atoms): 54 s on 8 vCPUs (Intel Xeon).", "rev-vdW-DF2 single point in VASP, after a rough start in RPBE, 4 runs (64 to 66 atoms): 850 to 1,398 s each on 32 vCPUs (Intel Xeon).", "RPBE single point in VASP, after a rough start in RPBE, 4 runs (64 to 66 atoms): 663 to 967 s each on 32 vCPUs (AMD EPYC).", "HSE06-D3(BJ) single point in VASP, after a rough start in RPBE, 4 runs (64 to 66 atoms): 10,127 to 20,513 s each on 32 vCPUs (AMD EPYC, Intel Xeon).", "r²SCAN+rVV10 force constants by finite differences in VASP, 4 runs (64 to 66 atoms): 8,279 to 32,958 s each on 32 vCPUs (AMD EPYC, Intel Xeon).", "r²SCAN+rVV10 force constants by finite differences in VASP (2 atoms): 281 s on 8 vCPUs (AMD EPYC)."]}